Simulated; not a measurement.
{"formula": "SrMg3SiN4", "space_group": "I4_1/a", "property": "relaxed structure and ground state", "method": {"name": "vdW-DF-cx", "program": "VASP 6.6.1", "in_general": "The crystal is relaxed with density functional theory in VASP, a plane-wave PAW code, using vdW-DF-cx, a nonlocal van der Waals functional, with spin. DFT starts from a learned potential's guess (PET-MAD or PET-OMat) where that lies near the starting structure, and from the starting structure too where the guess goes far. A few collinear magnetic orders are tried wherever a moment survives, and the relaxation keeps the starting symmetry unless such an order lowers it. All this is at 0 K, for perfectly ordered crystals, without zero-point energy, spin–orbit coupling or a Hubbard U. VASP gives the energies, forces and stresses, and our own optimiser moves the atoms and the cell, with the stress corrected for the finite cutoff."}, "values": {"volume_Å3_per_atom": 12.56, "density_g_per_cm3": 3.59, "formation_energy_eV_per_atom": -1.131, "band_gap_eV": 2.57, "least_direct_gap_eV": 2.89, "magnetic_order": "none"}, "structure": {"origin_choice": 2, "cell": {"a": 11.546, "c": 13.565}, "sites": [["Sr", "16f", 0.2395, 0.0108, 0.3246], ["Mg", "16f", 0.0036, 0.3899, 0.8207], ["Mg", "16f", 0.0206, 0.4096, 0.5603], ["Mg", "16f", 0.0263, 0.4041, 0.062], ["Si", "16f", 0.0355, 0.427, 0.3061], ["N", "16f", 0.0448, 0.0954, 0.4169], ["N", "16f", 0.0543, 0.0761, 0.1997], ["N", "16f", 0.0811, 0.075, 0.6859], ["N", "16f", 0.0939, 0.0855, 0.9486]], "relaxed_in": "vdW-DF-cx", "starting_structure": "a measured one from the Crystallography Open Database", "before_relaxation": {"space_group": "I4_1/a", "origin_choice": 2, "cell": {"a": 11.495, "c": 13.512}, "sites": [["Sr", "16f", 0.2409, 0.0068, 0.3196], ["Mg", "16f", 0.0063, 0.3931, 0.8193], ["Mg", "16f", 0.0213, 0.4104, 0.5607], ["Mg", "16f", 0.0249, 0.4056, 0.0623], ["Si", "16f", 0.0331, 0.4247, 0.3075], ["N", "16f", 0.0473, 0.0947, 0.4196], ["N", "16f", 0.0554, 0.0783, 0.1985], ["N", "16f", 0.0786, 0.0765, 0.6862], ["N", "16f", 0.0904, 0.0852, 0.9469]]}}, "measured": ["Measured at an unlisted temperature: a = 11.495 Å and c = 13.512 Å (Schmiechen et al., Chemistry of Materials, 2014; COD 4001936). The relaxed volume is 1.3% larger. In the measured cell, the relaxed fractional coordinates put every atom within 0.09 Å of its measured place."], "notes_on_the_results": {"notes": ["Relaxed SrMg₃SiN₄: space group I4_1/a, 72 atoms in the primitive cell, 12.56 Å³ per atom, 3.59 g/cm³", "Neighbours: Sr has 8 N (7 at 2.64 to 2.97 and 1 at 3.43 Å), 7 Mg at 3.19 to 3.38 Å, 3 Si (1 at 3.21, 1 at 3.23 and 1 at 3.26 Å) and 2 Sr at 3.40 Å [3 more N at 3.73 to 3.83 Å]. Mg1 has 5 N (4 at 2.07 to 2.24 and 1 at 2.81 Å) and 1 Si at 2.76 Å. Mg2 has 4 N at 2.00 to 2.19 Å [MgN₄, with angles of 83 to 124°]. Mg3 has 4 N at 2.06 to 2.24 Å [MgN₄, with angles of 96 to 122°]. Si has 4 N (1 at 1.77, 2 at 1.78 and 1 at 1.79 Å) [SiN₄ tetrahedron, angles 104 to 117°]. N1 has 1 Si at 1.78 Å, 4 Mg (3 at 2.07 to 2.19 and 1 at 2.81 Å) and 2 Sr at 2.75 and 3.43 Å. N2, N3 and N4 have 1 Si at 1.77 to 1.79 Å, 3 Mg at 2.00 to 2.24 Å and 2 Sr at 2.64 to 2.97 Å. The shortest Mg–Si distance is 2.69 Å and Mg–Mg 2.69 Å.", "Formation energy: −1.131 eV per atom, from fcc Sr (space group Fm-3m), hcp Mg (space group P6_3/mmc), Si (space group Fd-3m) and N₂ molecules.", "Magnetism: no moments survive from a start with parallel spins.", "Band gap (vdW-DF-cx): 2.57 eV, indirect, from a point near k = (0, 0, 0.83) to Γ. The least direct gap is 2.89 eV, at Γ. Here k is in the reciprocal axes of the conventional cell."]}, "run_times": {"this_calculation": ["The learned potential PET-MAD, first guess at the structure, which DFT may not use (72 atoms): 14 s on 4 vCPUs (AMD EPYC).", "VASP, vdW-DF-cx single point, 2 runs (72 atoms): 13 min (3×3×3 k-mesh) and 36 min (2×2×2 k-mesh, spin-polarised, light settings) on 32 vCPUs (AMD EPYC).", "The learned potential PET-OMat, finite-difference Hessian to precondition DFT's relaxation (72 atoms): 23 s on 4 vCPUs (AMD EPYC).", "VASP, vdW-DF-cx relaxation (72 atoms, 2×2×2 k-mesh, 5 steps): 28 min on 32 vCPUs (Intel Xeon).", "VASP, vdW-DF-cx single point with band energies (72 atoms, 16 k-points, bands at 36 k-points): 28 min on 32 vCPUs (AMD EPYC).", "Together these used 56 vCPU-hours."]}}